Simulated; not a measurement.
{"material": "amorphous SiO₂/largely crystalline HfO₂ with an oxide layer of 75% Li and 25% Pr", "family": "dipole layers between amorphous silica and largely crystalline hafnia", "design": {"dopant": "Pr", "codopant": "Li", "share": 75}, "added_cations_1e14_per_cm2": {"Li": 5.44, "Pr": 1.81}, "method": "Learned potentials made this structure. NEP89 quenched the two films, and PET-MAD relaxed them, and then, with every mass set to 25 u, melted the middle of the stack at 5000 K, held it at 3200 K for 4.5 ps, cooled it to 1400 K in 9 ps and then to 100 K, and relaxed it. r²SCAN in our DFT code at 500 eV (PAW, Γ point, dipole correction) then relaxed it for up to 12 steps, towards 0.12 eV/Å. Atoms tagged 0 stayed where the potentials put them, and those tagged 2 moved as one body. The undoped stacks' and crystalline oxides' values were calculated beforehand in our DFT code, with the same PAW files. A threshold shift is the vacuum step of a blank, which is the same stack with a layer of HfO₂, less this stack's. The learned potential is poor for open 4f shells, so it melted La in place of Pr, and only the DFT relaxation tells the two apart. There Pr is trivalent, with its 4f electrons held in the core, so their levels are left out of the gap.", "check_against_measurements": "This method missed its check: for six elements, differences between mean shifts were 0.32 V off, where 0.25 was allowed and predicting no change gives 0.44. That supports a large change's direction, and not its size. The other quantities are unchecked. No measured shift was compared for Li. No measured shift was compared for Pr.", "limits": "There is no silicon channel, gate metal or fixed charge, and the layer was put at the interface by hand. The potentials have no explicit long-range electrostatics. PET-MAD's energies favour large dipoles more than r²SCAN's do, so it probably exaggerates differences between layers. The slab's free faces can set its gap. The melt's height is fixed by an assumed volume for each oxide, which the added thickness mostly repeats.", "note": "This is one small glass. Its step scatters from glass to glass by 0.6 to 1.2 V, depending on the layer, so only the mean of many is a prediction. A state's shares are as our DFT code divides it among the atoms, and another division would give other shares.", "caution": "Some of these results are doubtful; see the notes after them.", "zero_of_the_shifts": "The blank only adds HfO₂ to HfO₂, which should shift nothing, yet its vacuum step lies 0.26 ± 0.05 V from that of the stack with no layer, for an unknown cause. So the zero of these shifts is unsure by about that much, and those from the blank were mostly more negative than the measured ones.", "threshold_shift_of_all_cells_V": {"mean": -0.906, "standard_error": 0.068, "cells": 128, "mean_from_the_stack_with_no_layer": -0.641}, "r2SCAN": {"vacuum_step_hafnia_less_silica_eV": -0.444, "slab_gap_eV": 4.457, "highest_filled_state_shares": {"O": 0.95, "Si": 0.0, "Hf": 0.04, "Li": 0.0, "Pr": 0.0}, "lowest_empty_state_shares": {"O": 0.42, "Si": 0.02, "Hf": 0.54, "Li": 0.01, "Pr": 0.0}, "threshold_shift_V": -1.127, "largest_force_left_eV_per_angstrom": 0.117, "dopants": {"Li": {"effective_coordination_number": 2.88, "oxygen_bond_angstrom": 1.994, "share_of_its_oxygens_on_Si": 0.61, "share_of_its_oxygens_on_Hf": 0.5}, "Pr": {"effective_coordination_number": 6.45, "oxygen_bond_angstrom": 2.48, "share_of_its_oxygens_on_Si": 0.73, "share_of_its_oxygens_on_Hf": 0.55}}, "Si_O_Si_bridges": 41, "oxygens_on_one_Si": 14, "O_O_bonds": 0}, "structure_from_the_learned_potentials": {"cell_angstrom": [10.5, 10.5, 28.0], "elements": "O Si Si O O Si Si O O Si O O O O O O Si Si O O O O O Si O O O O O Si O O Si Si Si O O O O O Si O Si O O Si O Si O O O O O O Si Si Si O Si O Si O O O O O Si Si Si O O O O O O O Hf O O Hf Hf O Hf O Hf O O Hf O O O Hf O O Hf O Hf O O Hf O O O O Hf O O O Hf Hf O O O Hf O Hf O Hf O O O Hf O Hf O Hf O O O Hf O O Hf O O Hf O Hf O O O Hf O O Li O O Pr Li O Li Pr O O Li Li Li O", "tags": "01110110100100100000110011110000010110001101001101000110001101001101100012212112121121211212222111121122221221122221211121122112121112212211212211111111111111", "positions_angstrom": [[3.617, 1.126, 7.481], [3.205, 5.052, 12.606], [9.252, 4.906, 12.508], [5.853, 2.378, 14.356], [2.63, 7.328, 5.654], [6.948, 6.652, 11.962], [4.152, 2.866, 10.975], [6.095, 4.151, 5.891], [4.8, 8.838, 11.088], [1.507, 3.139, 6.277], [9.418, 0.23, 6.108], [10.174, 8.326, 10.594], [2.141, 4.634, 6.038], [0.182, 6.115, 6.1], [5.687, 2.82, 10.336], [10.441, 2.784, 5.945], [6.279, 2.517, 6.082], [1.749, 6.162, 6.43], [7.219, 9.412, 6.96], [8.988, 1.961, 8.031], [0.117, 0.747, 13.737], [9.899, 5.51, 13.868], [2.459, 2.173, 5.38], [8.832, 9.543, 7.061], [7.644, 5.261, 12.435], [0.31, 8.406, 13.689], [0.359, 0.456, 10.057], [7.136, 8.358, 15.846], [9.32, 8.074, 6.664], [2.61, 7.685, 8.75], [4.846, 8.746, 6.421], [6.202, 2.205, 7.68], [6.778, 5.261, 6.882], [6.453, 8.76, 14.41], [9.443, 6.507, 7.036], [1.753, 4.498, 13.077], [4.225, 0.751, 16.618], [1.699, 2.822, 7.872], [9.465, 6.393, 8.668], [7.808, 2.2, 5.63], [0.847, 9.432, 10.622], [5.639, 6.379, 11.032], [3.26, 8.761, 6.198], [9.955, 5.742, 11.233], [5.09, 1.649, 5.365], [9.194, 1.832, 6.406], [3.055, 1.902, 10.112], [1.0, 9.881, 13.663], [9.324, 9.931, 8.559], [7.936, 7.326, 10.834], [3.969, 6.852, 9.064], [2.619, 8.9, 7.675], [6.53, 4.688, 8.382], [2.035, 8.517, 9.993], [4.398, 2.834, 13.899], [3.077, 2.262, 8.508], [6.088, 8.315, 7.327], [6.265, 6.781, 6.837], [9.406, 6.934, 10.248], [2.95, 6.658, 12.606], [3.602, 1.123, 5.85], [4.084, 2.144, 12.419], [8.343, 5.433, 6.537], [1.749, 6.509, 8.038], [6.634, 7.573, 13.261], [7.108, 10.154, 13.922], [5.746, 3.326, 8.758], [9.286, 0.846, 9.347], [5.03, 7.602, 10.12], [5.972, 8.356, 8.96], [3.092, 10.142, 5.347], [4.138, 3.494, 8.608], [4.399, 4.498, 13.63], [0.303, 7.85, 20.629], [0.352, 9.602, 22.584], [1.981, 6.234, 15.286], [1.718, 9.6, 21.109], [4.01, 4.429, 16.865], [1.385, 1.37, 16.692], [6.967, 2.593, 21.128], [3.485, 9.256, 16.23], [5.555, 0.848, 20.639], [8.02, 2.853, 17.142], [8.798, 2.468, 15.33], [9.558, 4.344, 22.22], [9.584, 2.319, 18.413], [8.41, 9.598, 22.649], [0.237, 4.148, 18.477], [1.478, 4.131, 16.883], [8.078, 4.343, 20.841], [9.147, 4.575, 17.45], [6.967, 6.094, 21.127], [3.153, 9.598, 22.644], [8.412, 6.097, 22.649], [1.718, 2.599, 21.106], [4.34, 9.454, 18.277], [0.391, 8.09, 18.419], [4.314, 2.465, 18.537], [6.779, 2.65, 18.967], [6.97, 9.595, 21.123], [1.452, 9.694, 19.086], [1.528, 9.924, 12.031], [5.597, 2.593, 22.6], [5.551, 4.343, 20.641], [1.716, 6.1, 21.109], [2.833, 7.85, 20.825], [9.015, 7.618, 17.904], [8.081, 7.845, 20.836], [9.557, 7.846, 22.219], [5.38, 4.303, 18.486], [6.584, 6.131, 18.905], [5.552, 7.839, 20.64], [8.411, 2.593, 22.653], [9.559, 0.847, 22.218], [5.597, 6.092, 22.6], [5.124, 7.577, 18.606], [0.301, 4.349, 20.628], [5.448, 0.74, 18.391], [9.867, 9.961, 17.594], [8.235, 0.95, 10.533], [0.354, 2.599, 22.585], [3.01, 2.534, 16.968], [7.019, 0.761, 17.047], [4.3, 4.347, 22.221], [5.596, 9.596, 22.59], [2.67, 6.029, 17.138], [1.161, 6.097, 18.744], [2.835, 0.848, 20.823], [6.584, 4.237, 16.87], [4.3, 7.846, 22.221], [3.95, 6.009, 18.899], [6.813, 9.428, 18.947], [0.518, 0.909, 18.42], [2.831, 4.352, 20.825], [0.353, 6.097, 22.586], [8.017, 9.307, 17.358], [0.306, 0.853, 20.627], [4.301, 0.846, 22.22], [4.318, 7.351, 16.718], [1.643, 2.612, 18.993], [8.084, 0.846, 20.833], [1.106, 6.566, 13.668], [3.154, 2.599, 22.636], [3.154, 6.1, 22.641], [1.606, 1.304, 11.352], [9.502, 3.329, 12.55], [1.885, 8.082, 17.09], [8.035, 1.585, 13.185], [3.94, 8.491, 12.746], [3.136, 2.576, 14.882], [8.021, 6.012, 17.618], [0.522, 2.986, 14.68], [4.861, 9.038, 14.672], [2.277, 9.785, 14.659], [5.39, 4.768, 15.503], [5.824, 0.786, 15.37], [6.465, 9.824, 10.392], [3.585, 4.367, 11.16]]}, "structure_after_r2SCAN": {"cell_angstrom": [10.5, 10.5, 28.0], "elements": "O Si Si O O Si Si O O Si O O O O O O Si Si O O O O O Si O O O O O Si O O Si Si Si O O O O O Si O Si O O Si O Si O O O O O O Si Si Si O Si O Si O O O O O Si Si Si O O O O O O O Hf O O Hf Hf O Hf O Hf O O Hf O O O Hf O O Hf O Hf O O Hf O O O O Hf O O O Hf Hf O O O Hf O Hf O Hf O O O Hf O Hf O Hf O O O Hf O O Hf O O Hf O Hf O O O Hf O O Li O O Pr Li O Li Pr O O Li Li Li O", "tags": "01110110100100100000110011110000010110001101001101000110001101001101100012212112121121211212222111121122221221122221211121122112121112212211212211111111111111", "positions_angstrom": [[3.617, 1.126, 7.481], [3.249, 5.016, 12.458], [9.356, 4.796, 12.354], [5.963, 2.31, 14.126], [2.63, 7.328, 5.654], [7.0, 6.496, 11.838], [4.174, 2.813, 10.895], [6.095, 4.151, 5.891], [4.848, 8.744, 11.121], [1.507, 3.139, 6.277], [9.418, 0.23, 6.108], [10.171, 8.387, 10.523], [2.141, 4.634, 6.038], [0.182, 6.115, 6.1], [5.721, 2.773, 10.299], [10.441, 2.784, 5.945], [6.279, 2.517, 6.082], [1.749, 6.162, 6.43], [7.219, 9.412, 6.96], [8.988, 1.961, 8.031], [0.089, 0.682, 13.606], [9.952, 5.35, 13.759], [2.459, 2.173, 5.38], [8.832, 9.543, 7.061], [7.743, 5.102, 12.22], [0.312, 8.364, 13.513], [0.394, 0.495, 9.967], [7.154, 8.323, 15.586], [9.32, 8.074, 6.664], [2.61, 7.685, 8.75], [4.846, 8.746, 6.421], [6.202, 2.205, 7.68], [6.778, 5.261, 6.882], [6.49, 8.669, 14.132], [9.443, 6.507, 7.036], [1.809, 4.43, 12.91], [4.291, 0.714, 16.346], [1.699, 2.822, 7.872], [9.465, 6.393, 8.668], [7.808, 2.2, 5.63], [0.863, 9.472, 10.546], [5.703, 6.268, 10.892], [3.26, 8.761, 6.198], [10.096, 5.807, 11.214], [5.09, 1.649, 5.365], [9.194, 1.832, 6.406], [3.054, 1.848, 10.075], [1.003, 9.839, 13.531], [9.324, 9.931, 8.559], [7.983, 7.287, 10.798], [3.969, 6.852, 9.064], [2.619, 8.9, 7.675], [6.53, 4.688, 8.382], [2.045, 8.514, 9.986], [4.501, 2.804, 13.737], [3.077, 2.262, 8.508], [6.088, 8.315, 7.327], [6.265, 6.781, 6.837], [9.462, 6.96, 10.225], [2.96, 6.611, 12.404], [3.602, 1.123, 5.85], [4.119, 2.072, 12.31], [8.343, 5.433, 6.537], [1.749, 6.509, 8.038], [6.653, 7.337, 13.169], [7.174, 9.988, 13.511], [5.746, 3.326, 8.758], [9.307, 0.856, 9.325], [5.06, 7.553, 10.103], [5.972, 8.356, 8.96], [3.092, 10.142, 5.347], [4.138, 3.494, 8.608], [4.481, 4.47, 13.453], [0.428, 7.813, 20.262], [0.477, 9.564, 22.217], [2.033, 6.25, 15.002], [1.843, 9.563, 20.742], [4.083, 4.385, 16.573], [1.444, 1.363, 16.349], [7.091, 2.556, 20.761], [3.575, 9.204, 15.982], [5.68, 0.811, 20.272], [8.104, 2.862, 16.816], [8.888, 2.462, 15.041], [9.683, 4.307, 21.853], [9.678, 2.303, 18.064], [8.535, 9.56, 22.282], [0.314, 4.121, 18.134], [1.548, 4.108, 16.543], [8.203, 4.306, 20.474], [9.236, 4.568, 17.117], [7.091, 6.057, 20.76], [3.278, 9.561, 22.277], [8.537, 6.06, 22.282], [1.842, 2.562, 20.74], [4.48, 9.39, 17.956], [0.483, 8.063, 18.08], [4.44, 2.43, 18.248], [6.895, 2.613, 18.601], [7.095, 9.558, 20.756], [1.56, 9.675, 18.716], [1.555, 9.969, 11.93], [5.721, 2.556, 22.233], [5.676, 4.306, 20.274], [1.841, 6.063, 20.742], [2.957, 7.813, 20.458], [9.118, 7.598, 17.538], [8.206, 7.808, 20.469], [9.681, 7.809, 21.852], [5.483, 4.271, 18.145], [6.725, 6.084, 18.55], [5.677, 7.802, 20.274], [8.536, 2.556, 22.286], [9.684, 0.81, 21.851], [5.722, 6.055, 22.233], [5.278, 7.518, 18.241], [0.426, 4.312, 20.261], [5.57, 0.706, 18.048], [9.981, 9.932, 17.216], [8.294, 0.958, 10.539], [0.479, 2.562, 22.218], [3.088, 2.5, 16.732], [7.113, 0.724, 16.676], [4.424, 4.31, 21.854], [5.721, 9.559, 22.223], [2.756, 5.988, 16.832], [1.258, 6.06, 18.408], [2.96, 0.81, 20.456], [6.662, 4.244, 16.517], [4.425, 7.809, 21.854], [4.075, 5.989, 18.574], [6.952, 9.419, 18.6], [0.592, 0.874, 18.065], [2.956, 4.315, 20.458], [0.477, 6.06, 22.219], [8.129, 9.298, 17.008], [0.431, 0.816, 20.26], [4.426, 0.809, 21.853], [4.423, 7.276, 16.366], [1.761, 2.574, 18.624], [8.208, 0.809, 20.466], [1.091, 6.509, 13.423], [3.279, 2.562, 22.269], [3.279, 6.063, 22.274], [1.518, 1.377, 11.325], [9.673, 3.238, 12.261], [2.012, 8.03, 16.806], [8.149, 1.517, 13.022], [3.852, 8.539, 12.692], [3.215, 2.549, 14.671], [8.114, 6.01, 17.19], [0.628, 2.947, 14.479], [4.918, 9.034, 14.396], [2.313, 9.735, 14.466], [5.446, 4.941, 15.23], [5.847, 0.672, 15.055], [6.466, 9.76, 10.607], [3.62, 4.318, 11.027]]}, "notes_on_the_results": {"known_limit": "Where our DFT code holds a lanthanide's 4f shell in the core, it uses pslibrary's PAW files with an added f projector. That projector was set by agreement with VASP, so a repeat in VASP isn't wholly independent. "}, "run_times": ["melt and quench of 2 cells with the learned potential PET-MAD, 64 runs (158 atoms): 2,025 to 6,160 s each on 4 vCPUs (AMD EPYC, Intel Xeon).", "r²SCAN relaxation in our DFT code, 128 runs (158 atoms): 114 to 981 s each on 16 vCPUs (AMD EPYC, Intel Xeon).", "HSE06 single point in our DFT code, 4 runs (158 atoms): 711 to 928 s each on 16 vCPUs (Intel Xeon)."]}